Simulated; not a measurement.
{"formula": "Ga2Al3O8", "space_group": "C2/m", "property": "magnetic ground state among collinear orders", "method": {"name": "r²SCAN", "program": "dft", "known_error": "On oxides and halides that come out as metals without a U in our tests, it told rightly whether a magnet has a net moment or is an antiferromagnet in 25 of 44, and gave moments to 32 of 38 that have no magnetic order. Its competing phases and elements may have used one too. Put on one zero, their energies agreed within 0.13 meV per atom in nine of ten, but about one magnetic run in fifty ended in another state."}, "notes": ["The moments are spins alone, and a site's is that within a sphere whose radius is about 0.4 of its atom's shortest bond.", "A label such as O2 counts that element's sites, in the structure's order.", "Without a U, r²SCAN can turn an insulating oxide or halide with moments into a metal.", "r²SCAN can give a metal moments that are too large, or that the real one lacks, and can choose the wrong order."], "caution": "Some of these results are doubtful; see the notes after them.", "values": {"magnetic_order": "ferromagnetic", "kind_of_order_is_decided_in_this_method": true, "net_moment_μB_per_formula_unit": 1.0, "magnetisation_T": 0.092, "site_moments_μB": {"O2": 0.11, "O3": 0.17}, "spin_polarisation_at_fermi_level_percent": -100, "whole_band_gap_of_the_insulating_spin_eV": 4.78, "list_of_orders": [{"order": "parallel spins", "energy_meV_per_magnetic_atom": 0}, {"order": "spins opposed in all of the O3–O3 pairs at 2.70 Å and all at 3.76 Å", "energy_meV_per_magnetic_atom": 6.3}, {"order": "spins opposed in none of the O3–O3 pairs at 2.70 Å and half at 3.76 Å", "energy_meV_per_magnetic_atom": 6.7}, {"order": "spins opposed in all of the O3–O3 pairs at 2.70 Å and half at 3.76 Å", "energy_meV_per_magnetic_atom": 9.3}]}, "structure": {"cell": {"a": 9.738, "b": 5.708, "c": 4.899, "beta": 111.75}, "sites": [["Ga", "4i", 0.3152, 0, 0.8567], ["Al", "2a", 0, 0, 0], ["Al", "4h", 0, 0.2595, 0.5], ["O", "4i", 0.1103, 0, 0.7439], ["O", "4i", 0.3874, 0, 0.2647], ["O", "8j", 0.1095, 0.2364, 0.2554]], "relaxed_in": "r²SCAN", "starting_structure": "a calculated one from the Alexandria database"}, "ground_state": {"method": "r²SCAN", "program": "dft", "energy_above_hull_meV_per_atom": 94}, "notes_on_the_results": {"notes": ["By their coarse meshes of k-points, the list's energies can be several meV off.", "The polarisation is averaged over about 0.1 eV, and is negative since it favours the minority spin.", "This is the lowest state found from 17 collinear starts. The list's distances and energies, per magnetic atom, are from rougher runs with fewer k-points, on the structure relaxed from parallel spins. With the two compared states relaxed and with the full k-points, the best other state lies 5.2 meV per magnetic atom higher. The list leaves out the state without moments, which lies at +16.3. The atoms that count as magnetic here are 3/4 of the O.", "It is a half-metal, with its gap in the majority spin."]}}